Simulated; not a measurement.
{"material": "amorphous Si₄₀H₃₀N₃₀ at 2.287 g/cm³", "family": "covalent amorphous films", "design": {"base": "Si", "second": "H", "second_percent": 30, "third": "N", "third_percent": 30, "fourth": null, "fourth_percent": 0, "packing": 91}, "nominal_atomic_percent": {"H": 30.0, "N": 30.0, "Si": 40.0}, "method": "One cell of this glass, which learned potentials quenched from the melt and DFT then relaxed. One cell's values scatter about the glass's. Springs hindered gas molecules from forming while it was hot, and where there is Si they also hinder any O from bonding to C or H. The density is an input. So fast a quench leaves far more dangling bonds than a real film has, and the composition may really crystallise or unmix. VASP then calculated the cells in r²SCAN+rVV10 at one k-point, without spin. A cell counts as relaxed if no force is over 0.15 eV/Å. A learned potential proposes how the ions follow a strain or a field, and directions in which it slides are pinned. That can leave one cell's modulus a fifth too high. The moduli are Voigt's averages, an upper bound. Neighbours are counted within 0.4 Å of the sum of their covalent radii but not across four-membered rings, and their means are over the atoms other than hydrogen. The mean bond length averages each kind of bond's median, and leaves out bonds to hydrogen. The formation energy is from the elements' crystals and molecules, whose runs had their own cutoff and k-meshes, with no correction. The electrons' responses are plain r²SCAN's. The spectrum is of independent electrons on a finer mesh, with the empty bands raised by HSE06's shift. The index is at 633 nm, from ε∞ in a finite field, with that spectrum's dispersion. A defect's absorption can pull a cell's index below √ε∞.", "check_against_measurements": {"summary": "Against measurements on deposited films, at their measured densities, this method's mean error, and its root-mean-square error in a change, were: Young's modulus 15% high and 31% (9 cases, and 4 with no value); index 31% high and 76% (10 cases, and 7 with no value); dielectric constant κ 4% low and 23% (13 cases, and 1 with no value). Over amorphous materials of all sorts, they were 1% high and 2% for 50 bond lengths, and 1% high and 13% for 53 coordination numbers. The index did no better than predicting no change. No formation energy or thermal conductivity was compared.", "properties": {"Young's modulus": {"bar": "missed, with an error in a change of 31%, against a bar of 22% and 143% for predicting no change", "least_change_taken_as_resolved": "37%"}, "dielectric constant κ": {"bar": "missed, with an error in a change of 23%, against a bar of 15% and 40% for predicting no change", "least_change_taken_as_resolved": "27%"}, "mean bond length": {"bar": "missed, with an error in a change of 2.7% among films, against a bar of 2% and 22% for predicting no change", "least_change_taken_as_resolved": "4%"}, "mean coordination number": {"bar": "missed, with an error in a change of 13% (15% among films), against a bar of 10% and 69% for predicting no change", "least_change_taken_as_resolved": "17%"}}, "failed": {"refractive index": "an error in a change of 76%, against a bar of 3.5% and 18% for predicting no change"}}, "atoms_in_the_cell": {"H": 38, "N": 38, "Si": 51}, "density_g_per_cm3": 2.287, "youngs_modulus_gpa": 103.73, "mean_coordination": 3.573, "mean_bond_length_angstrom": 1.866, "formation_energy_ev_per_atom": -0.523, "pressure_gpa": 1.734, "bulk_modulus_gpa": 66.78, "shear_modulus_gpa": 41.789, "failures": [], "structure_from_the_learned_potential": {"cubic_cell_side_angstrom": 11.33, "positions_angstrom": {"H": [[1.968, 7.63, 2.83], [3.949, 8.08, 4.096], [0.546, 9.227, 4.313], [0.579, 1.58, 10.128], [3.037, 9.833, 5.154], [1.606, 10.152, 2.034], [4.831, 10.337, 3.682], [10.239, 3.23, 9.933], [9.899, 6.786, 3.788], [3.278, 5.823, 2.361], [1.925, 1.002, 1.135], [0.636, 6.937, 4.921], [5.253, 5.497, 9.561], [4.676, 6.538, 5.744], [8.205, 0.544, 8.228], [6.716, 7.348, 9.157], [9.115, 10.751, 6.503], [11.296, 11.23, 0.059], [8.688, 1.75, 6.789], [10.714, 8.504, 8.791], [4.789, 7.002, 7.832], [6.159, 10.554, 1.797], [4.164, 7.53, 0.235], [0.25, 3.566, 4.43], [5.017, 4.445, 0.814], [5.257, 6.028, 2.828], [2.529, 7.613, 6.152], [3.539, 9.841, 0.517], [10.99, 7.705, 2.36], [9.863, 1.141, 8.906], [1.937, 8.238, 8.311], [10.205, 8.894, 6.978], [8.242, 2.299, 9.796], [0.547, 9.829, 7.45], [6.354, 9.546, 9.737], [6.167, 8.74, 7.711], [6.655, 7.952, 0.425], [10.482, 0.907, 5.241]], "N": [[9.525, 4.32, 2.962], [11.183, 2.817, 1.163], [10.501, 5.06, 0.353], [6.192, 2.205, 0.501], [3.098, 3.336, 2.736], [8.107, 8.516, 5.619], [3.256, 2.744, 5.414], [8.511, 6.476, 1.535], [5.835, 3.08, 9.298], [6.807, 11.113, 5.293], [9.08, 6.956, 10.151], [7.258, 8.554, 2.995], [9.109, 10.521, 3.938], [6.886, 4.022, 2.429], [11.189, 0.668, 2.74], [0.85, 5.282, 2.572], [4.843, 10.927, 7.244], [4.304, 4.483, 7.294], [3.547, 2.678, 11.032], [6.805, 11.172, 2.308], [5.963, 2.16, 6.585], [2.693, 5.321, 4.84], [2.583, 10.7, 8.849], [5.187, 1.611, 3.885], [7.729, 11.318, 10.996], [8.777, 9.377, 1.24], [10.339, 0.208, 0.214], [7.65, 4.546, 10.998], [7.291, 0.111, 8.168], [7.498, 6.072, 4.149], [2.536, 0.636, 3.675], [0.554, 10.183, 4.649], [8.642, 1.825, 1.844], [5.06, 0.442, 9.935], [1.884, 0.506, 6.404], [5.368, 4.234, 4.736], [3.631, 1.923, 8.085], [7.754, 2.704, 4.552]], "Si": [[10.135, 5.738, 6.823], [7.352, 1.044, 0.983], [4.293, 5.785, 8.486], [10.736, 3.799, 5.629], [3.89, 4.354, 5.609], [4.832, 9.168, 7.225], [10.639, 11.255, 4.158], [4.993, 2.963, 7.81], [3.487, 2.043, 3.867], [0.881, 5.536, 7.781], [7.068, 7.721, 4.497], [1.508, 0.266, 2.333], [6.074, 2.676, 4.941], [5.839, 0.052, 3.869], [1.722, 6.418, 5.79], [2.469, 2.077, 6.771], [6.18, 5.142, 3.549], [10.89, 4.35, 1.911], [7.531, 3.559, 9.502], [6.61, 10.994, 9.703], [5.071, 2.066, 10.5], [2.072, 10.916, 4.998], [8.951, 5.717, 0.036], [3.239, 8.599, 11.082], [3.976, 0.314, 8.562], [1.228, 11.073, 7.825], [3.445, 3.707, 1.088], [4.886, 7.911, 5.234], [1.158, 7.535, 11.115], [9.217, 10.289, 11.177], [10.312, 1.398, 1.476], [10.303, 8.267, 10.177], [8.18, 4.748, 7.651], [8.271, 3.134, 2.966], [8.156, 9.972, 2.683], [6.261, 0.448, 6.824], [6.524, 3.894, 0.796], [11.242, 3.63, 10.94], [9.16, 7.864, 6.835], [8.059, 6.926, 8.688], [7.744, 7.976, 1.415], [2.43, 4.928, 3.18], [0.653, 3.249, 7.476], [8.647, 3.025, 6.02], [3.103, 9.012, 8.819], [2.223, 5.995, 9.575], [2.221, 3.942, 10.616], [8.896, 5.937, 3.149], [0.901, 6.977, 2.02], [11.305, 1.444, 8.775], [8.286, 10.219, 5.432]]}}, "structure_relaxed_by_dft": {"cubic_cell_side_angstrom": 11.33, "positions_angstrom": {"H": [[1.931, 7.723, 2.902], [3.938, 8.052, 4.108], [0.515, 9.23, 4.316], [0.403, 1.397, 10.081], [3.07, 9.789, 5.082], [1.555, 10.183, 1.991], [4.847, 10.322, 3.658], [10.252, 3.231, 9.99], [9.886, 6.801, 3.821], [3.272, 5.985, 2.55], [1.903, 1.035, 1.098], [0.582, 6.868, 5.015], [5.295, 5.591, 9.495], [4.744, 6.533, 5.778], [8.203, 0.584, 8.239], [6.736, 7.378, 9.226], [9.133, 10.761, 6.513], [11.308, 11.262, 0.074], [8.646, 1.848, 6.844], [10.757, 8.528, 8.773], [4.415, 6.992, 7.811], [6.168, 10.568, 1.778], [4.132, 7.496, 0.28], [0.245, 3.541, 4.455], [5.268, 4.703, 0.538], [5.223, 6.024, 2.813], [2.492, 7.655, 6.142], [3.542, 9.831, 0.496], [10.967, 7.776, 2.446], [9.795, 0.959, 8.686], [1.979, 8.156, 8.327], [10.247, 8.862, 6.912], [8.295, 2.273, 9.73], [0.639, 9.723, 7.358], [6.36, 9.56, 9.744], [6.146, 8.615, 7.728], [6.623, 7.943, 0.429], [10.473, 0.938, 5.267]], "N": [[9.529, 4.341, 2.959], [11.217, 2.864, 1.175], [10.574, 5.121, 0.373], [6.2, 2.25, 0.512], [3.058, 3.375, 2.718], [8.127, 8.511, 5.617], [3.263, 2.729, 5.41], [8.518, 6.483, 1.532], [5.846, 3.082, 9.321], [6.808, 11.118, 5.289], [9.131, 6.949, 10.128], [7.28, 8.562, 3.004], [9.117, 10.543, 3.936], [6.888, 4.048, 2.42], [11.198, 0.736, 2.766], [0.846, 5.352, 2.625], [4.884, 10.882, 7.289], [4.286, 4.467, 7.327], [3.5, 2.721, 11.065], [6.813, 11.186, 2.294], [5.97, 2.155, 6.583], [2.664, 5.305, 4.917], [2.585, 10.654, 8.831], [5.172, 1.615, 3.881], [7.742, 0.025, 10.994], [8.759, 9.377, 1.217], [10.348, 0.219, 0.258], [7.775, 4.512, 10.986], [7.293, 0.136, 8.178], [7.478, 6.081, 4.15], [2.545, 0.64, 3.644], [0.569, 10.201, 4.607], [8.654, 1.851, 1.842], [5.059, 0.465, 9.964], [1.924, 0.462, 6.375], [5.361, 4.239, 4.753], [3.678, 1.872, 8.054], [7.749, 2.726, 4.544]], "Si": [[10.179, 5.696, 6.875], [7.355, 1.085, 0.978], [4.161, 5.746, 8.562], [10.797, 3.747, 5.704], [3.877, 4.34, 5.64], [4.844, 9.133, 7.243], [10.648, 11.291, 4.165], [5.012, 2.956, 7.828], [3.463, 2.083, 3.829], [0.906, 5.534, 7.902], [7.055, 7.73, 4.503], [1.499, 0.301, 2.312], [6.06, 2.679, 4.939], [5.834, 0.063, 3.86], [1.718, 6.411, 5.865], [2.492, 2.038, 6.761], [6.153, 5.145, 3.544], [10.918, 4.39, 1.932], [7.563, 3.538, 9.509], [6.608, 11.017, 9.715], [5.036, 2.102, 10.552], [2.111, 10.888, 4.952], [9.008, 5.719, 0.038], [3.229, 8.566, 11.094], [3.986, 0.286, 8.589], [1.24, 11.005, 7.773], [3.28, 3.909, 0.994], [4.876, 7.906, 5.245], [1.147, 7.478, 11.161], [9.22, 10.316, 11.179], [10.333, 1.45, 1.483], [10.342, 8.272, 10.165], [8.155, 4.774, 7.656], [8.267, 3.166, 2.956], [8.172, 9.983, 2.675], [6.271, 0.445, 6.83], [6.548, 3.969, 0.764], [11.316, 3.679, 10.935], [9.191, 7.831, 6.821], [8.055, 6.952, 8.707], [7.726, 7.974, 1.411], [2.44, 4.974, 3.219], [0.737, 3.21, 7.603], [8.641, 3.07, 6.004], [3.118, 8.965, 8.821], [2.162, 5.75, 9.829], [2.14, 3.436, 9.996], [8.889, 5.954, 3.16], [0.88, 7.048, 2.09], [11.229, 1.336, 8.697], [8.298, 10.224, 5.439]]}}, "run_times": ["melt and quenches on learned NEPs in LAMMPS, and an anneal on PET-MAD-S 1.6, 6 runs (126 to 127 atoms): 3,906 to 7,007 s each on 4 vCPUs (AMD EPYC, Intel Xeon).", "r²SCAN+rVV10 relaxation in VASP, 6 runs (126 to 127 atoms): 265 to 2,026 s each on 16 vCPUs (AMD EPYC, Intel Xeon).", "r²SCAN response to a field in VASP, 4 runs (126 to 127 atoms): 653 to 1,407 s each on 16 vCPUs (AMD EPYC, Intel Xeon).", "r²SCAN+rVV10 force constants in VASP, 4 runs (126 to 127 atoms): 495 to 834 s each on 16 vCPUs (AMD EPYC, Intel Xeon).", "r²SCAN+rVV10 elastic constants in VASP, 6 runs (126 to 127 atoms): 649 to 1,438 s each on 16 vCPUs (AMD EPYC, Intel Xeon).", "HSE06 levels in VASP, 4 runs (126 to 127 atoms): 78 to 173 s each on 16 vCPUs (AMD EPYC).", "r²SCAN optical spectrum in VASP, 4 runs (126 to 127 atoms): 341 to 612 s each on 16 vCPUs (AMD EPYC, Intel Xeon)."]}